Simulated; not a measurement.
{"formula": "ZnIn2GeN4", "space_group": "I-42m", "property": "infrared spectrum", "method": {"name": "r²SCAN, from the harmonic vibrations at Γ and the Born charges", "program": "dft", "known_error": "In our tests of r²SCAN on 200 measured infrared and Raman lines of 41 crystals, half of the frequencies were within 1.6% and nine in ten within 7%, soft ones worst, but no intensity was compared with a measurement."}, "notes": ["By symmetry, the optical modes are 2A1 + 2B1, seen in Raman spectra alone; 4B2 + 6E, seen in both Raman and infrared spectra; and A2, seen in neither.", "Only a few kinds of bond are examined in naming a mode's motion, so it may also stretch others.", "The lines are at their harmonic, transverse frequencies. Stability away from Γ wasn't calculated. Intensities are areas, averaged over directions and for a mole of the formula as it's written. A relative one has the largest as 100, and is null where symmetry forbids the line. Brackets give the direction of the field that is absorbed. Only the main shares of the kinetic energy are given."], "values": {"infrared_active_lines": 10, "strongest_line_cm-1": 529, "its_intensity_km_per_mol": 2631, "total_intensity_km_per_mol": 7655, "highest_polar_longitudinal_frequency_cm-1": 715, "lines": [{"frequency_cm-1": 141, "symmetry": "B1", "relative_intensity": null, "raman_active": true, "kinetic_energy": "In 96%"}, {"frequency_cm-1": 142, "symmetry": "E (⊥ c)", "relative_intensity": 0, "raman_active": true, "kinetic_energy": "Zn 50%, In 36%"}, {"frequency_cm-1": 165, "symmetry": "B2 (∥ c)", "relative_intensity": 0, "raman_active": true, "kinetic_energy": "Zn 78%, Ge 16%"}, {"frequency_cm-1": 179, "symmetry": "E (⊥ c)", "relative_intensity": 0, "raman_active": true, "kinetic_energy": "In 86%"}, {"frequency_cm-1": 240, "symmetry": "E (⊥ c)", "relative_intensity": 11, "raman_active": true, "kinetic_energy": "Ge 46%, Zn 33%"}, {"frequency_cm-1": 295, "symmetry": "B2 (∥ c)", "relative_intensity": 1, "raman_active": true, "kinetic_energy": "Ge 54%, In 38%"}, {"frequency_cm-1": 453, "symmetry": "E (⊥ c)", "relative_intensity": 58, "raman_active": true, "kinetic_energy": "N 85%"}, {"frequency_cm-1": 455, "symmetry": "B2 (∥ c)", "relative_intensity": 57, "raman_active": true, "kinetic_energy": "N 89%"}, {"frequency_cm-1": 522, "symmetry": "A1", "relative_intensity": null, "raman_active": true, "kinetic_energy": "N 100%"}, {"frequency_cm-1": 529, "symmetry": "E (⊥ c)", "relative_intensity": 100, "raman_active": true, "kinetic_energy": "N 91%"}, {"frequency_cm-1": 574, "symmetry": "A2", "relative_intensity": null, "raman_active": false, "kinetic_energy": "N 100%"}, {"frequency_cm-1": 627, "symmetry": "B1", "relative_intensity": null, "raman_active": true, "kinetic_energy": "N 96%"}, {"frequency_cm-1": 639, "symmetry": "B2 (∥ c)", "relative_intensity": 38, "raman_active": true, "kinetic_energy": "N 92%", "motion": "stretches Ge–N"}, {"frequency_cm-1": 649, "symmetry": "E (⊥ c)", "relative_intensity": 25, "raman_active": true, "kinetic_energy": "N 93%", "motion": "stretches Ge–N"}, {"frequency_cm-1": 698, "symmetry": "A1", "relative_intensity": null, "raman_active": true, "kinetic_energy": "N 100%", "motion": "stretches Ge–N"}]}, "structure": {"cell": {"a": 4.774, "c": 9.396}, "sites": [["Zn", "2a", 0, 0, 0], ["In", "4d", 0, 0.5, 0.25], ["Ge", "2b", 0, 0, 0.5], ["N", "8i", 0.2318, 0.2318, 0.3896]], "relaxed_in": "r²SCAN", "starting_structure": "a calculated one from the Alexandria database"}, "ground_state": {"method": "r²SCAN", "program": "dft", "energy_above_hull_meV_per_atom": 47, "magnetic_order": "none"}, "notes_on_the_results": {"notes": ["The Born charges, as means over directions and each element's atoms, are 2.15 for Zn, 2.93 for In, 3.13 for Ge and −2.79 for N.", "The remaining notes are on the crystal's structure and ground state.", "At its size, the gap in r²SCAN is typically 20 to 40% too narrow, by our tests, and can be under half the real one."]}, "run_times": {"this_property": ["r²SCAN DFPT Γ-point phonons, permittivity and Born charges with their ground state (8 atoms, 400 k-points, further k-points of its own for the field's response): 23 s on 16 vCPUs (AMD EPYC)."]}}